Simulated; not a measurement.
{"formula": "Cs3FeO3", "space_group": "P2_1/c", "property": "orbital make-up of the electronic states", "method": {"name": "r²SCAN+U (U = 2.5 eV on Fe), with Löwdin's projections of the states", "program": "our DFT code", "known_error": "In our tests on eleven compounds of Cr to Ni, VASP's U, which acts on other orbitals than our DFT code's, gave the d states 1 to 9 points more of the valence edge, in one made the lowest empty state another band's, and moved the d states' centre up by up to 0.4 eV and the anion's p down by up to 0.6 in the five where those were compared, while another choice of orbitals often changes a share by 10 to 60% of itself."}, "notes": ["Our DFT code projects the states on free atoms' orbitals, made orthogonal by Löwdin's method, and our own script averages over energy, so counts and shares are approximate.", "A shell's centre is the mean energy of the middle 80% of its filled states, over all its element's atoms, and its marks are the means around their 10% and 90% points. Its count includes its share of the bonds, so a formally empty shell has one too.", "What a shell has below the lowest energy that is counted, as in the 2s bands of N, O and F, is left out, so its count can be short.", "Energies are from the valence-band top, and states are counted down to −12 eV, or −17 for Cs 5p. A shell may have gaps between its marks, so its centre is a mean and needn't be a level. Weight in a distant band can pull a mark far out, and the centre too.", "The U lowers the filled states of the shell that it acts on and raises the empty ones, so these figures depend on its size.", "The shares of the highest filled and the lowest empty state are means over any states that are degenerate with them. Those within 0.3 eV can differ, since a flatter band nearby can outweigh that state.", "The rest of the states lies in shells that aren't named, such as most elements' outer s, or in no orbital, as between the atoms. At the lowest empty state it is so large that the named shells are a poor description. Most metals' empty p shells aren't projected on, so their neighbours' counts and shares take in part of that weight.", "The empty d shell of Cs isn't projected on, so the other atoms' shares take in part of that weight.", "These states are calculated without spin–orbit coupling, which would split Cs 5p.", "The remaining notes are on the crystal's structure and ground state.", "In our tests on oxides, the gap in r²SCAN with a U missed measured ones by 0.5 eV on average, and was about as often too wide as too narrow.", "r²SCAN+U can choose the wrong magnetic order, or give one to a crystal that really has none."], "structure": {"cell": {"a": 7.324, "b": 12.147, "c": 7.795, "beta": 105.61}, "sites": [["Cs", "4e", 0.0276, 0.2459, 0.3909], ["Cs", "4e", 0.334, 0.0082, 0.6312], ["Cs", "4e", 0.4475, 0.7072, 0.5013], ["Fe", "4e", 0.1584, 0.0103, 0.1433], ["O", "4e", 0.1142, 0.5318, 0.3924], ["O", "4e", 0.2613, 0.6073, 0.7924], ["O", "4e", 0.2982, 0.1382, 0.2168]], "relaxed_in": "r²SCAN+U (U = 2.5 eV on Fe)", "starting_structure": "a calculated one from the Materials Project"}, "values": {"filled_shells": {"Cs 5p": {"electrons_per_atom": 5.9, "centre_eV": -8.49, "lower_mark_eV": -9.3, "upper_mark_eV": -7.8}, "Fe 3d": {"electrons_per_atom": 5.8, "centre_eV": -4.8, "lower_mark_eV": -5.8, "upper_mark_eV": -1.0}, "O 2p": {"electrons_per_atom": 5.3, "centre_eV": -1.64, "lower_mark_eV": -3.8, "upper_mark_eV": -0.4}}, "shares_within_0.3_eV_of_the_valence_band_top_percent": {"O 2p": 79, "Fe 3d": 15, "the rest": 6}, "shares_within_0.3_eV_of_the_conduction_band_bottom_percent": {"Fe 3d": 56, "O 2p": 9, "the rest": 35}, "shares_of_the_highest_filled_state_percent": {"O 2p": 79, "Fe 3d": 16, "the rest": 6}, "shares_of_the_lowest_empty_state_percent": {"Fe 3d": 17, "O 2p": 3, "the rest": 79}}, "ground_state": {"method": "r²SCAN+U", "program": "our DFT code", "energy_above_hull_meV_per_atom": 0, "magnetic_order": "antiferromagnetic"}, "notes_on_the_results": {"notes": ["The highest energy at which Cs 5p holds most of the states is −7.71 eV, and the next band begins 1.85 eV above that."]}, "run_times": {"this_property": ["Our DFT code, r²SCAN+U single point with density of states (28 atoms, 48 k-points, 320-point k-mesh for the density of states, spin-polarised): 16 min on 16 vCPUs (AMD EPYC)."]}}